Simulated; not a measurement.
{"formula": "PtAuF6", "space_group": "C2/c", "property": "effective masses", "method": {"name": "r²SCAN without spin–orbit coupling or phonons, as the bare bands' conductivity masses, averaged over each edge's carriers at 300 K", "program": "The DFT code and BoltzTraP2 26.3.1"}, "notes": ["A carrier's mass is the harmonic mean over directions.", "The distance to the next band is the least at one k-point, among the states within 0.1 eV of the edge.", "A density-of-states mass is that of one band with both spins which would hold as many carriers.", "The moments are held in their order, which a real crystal may have lost at 300 K. Another order, even of nearly the same energy, can halve or double a heavy mass.", "Coordinates of k are in the reciprocal axes of the conventional cell.", "The remaining notes are on the crystal's structure and ground state.", "r²SCAN can choose the wrong magnetic order, or give one to a crystal that really has none."], "caution": "Some of these results are doubtful; see the notes after them.", "structure": {"cell": {"a": 9.274, "b": 6.351, "c": 8.252, "beta": 96.72}, "sites": [["Pt", "4c", 0.25, 0.25, 0], ["Au", "4e", 0, 0.0134, 0.25], ["F", "8f", 0.0794, 0.305, 0.1082], ["F", "8f", 0.1473, 0.3067, 0.7867], ["F", "8f", 0.1635, 0.0279, 0.4555]], "relaxed_in": "r²SCAN", "starting_structure": "a calculated one from the Alexandria database"}, "values": {"electron_mass_mₑ": 18, "electron_masses_by_direction_mₑ": {"at 15° from [10−1]": 9.7, "along b": 28, "at 21° from [101]": 33}, "electron_density_of_states_mass_mₑ": 13, "effective_density_of_conduction_states_at_300_K_per_cm3": 1.2e+21, "conduction_bottom_at": "Γ", "distance_to_the_next_conduction_band_of_its_spin_eV": 0.0, "distance_to_the_conduction_bottom_of_the_other_spin_eV": 1.78, "hole_mass_mₑ": 3.6, "hole_masses_by_direction_mₑ": {"at 2° from [10−1]": 1.5, "at 4° from [101]": 9.5, "along b": 18}, "hole_density_of_states_mass_mₑ": 4.2, "effective_density_of_valence_states_at_300_K_per_cm3": 2.2e+20, "valence_top_at": "zone-boundary point k = (1, 0, 0)", "distance_to_the_next_valence_band_of_its_spin_eV": 0.16, "distance_to_the_valence_top_of_the_other_spin_eV": 0.22}, "ground_state": {"method": "r²SCAN", "program": "dft", "energy_above_hull_meV_per_atom": 75, "magnetic_order": "ferromagnetic", "kind_of_order_is_decided_in_this_method": false}, "notes_on_the_results": {"notes": ["HSE06 puts the conduction bottom at zone-boundary point k = (1, 0, 0), so the electrons' masses may differ from these.", "The gap of these bands, 0.46 eV, is well under HSE06's, 2.00, so their edges may be other states than the real ones, or have other shapes.", "The remaining notes are on the crystal's structure and ground state.", "Started from a learned potential's guess instead, DFT relaxes the crystal into another form, with space group Cccm and 14.77 Å³ per atom, which is 25 meV per atom lower.", "The crystal lies 75 meV per atom above another structure of this formula, one built by analogy with a form of CuPtF₆, in space group P-1.", "The magnetic order is undecided, since the lowest states are too close to rank with confidence.", "The gap depends on the order: in r²SCAN and on the same k-points, another state, with opposed spins and no net moment, has a gap that is 0.08 eV wider.", "Without a U, the gap in r²SCAN of a compound with moments on an open d shell can be several times too narrow."], "on_the_method": {"known_error": "We have no test on magnets or on bands as narrow as its electrons' and holes', whose masses depend strongly on the functional, and whose real carriers often hop as small polarons."}}, "run_times": {"this_property": ["r²SCAN single point with band energies, 5 runs (16 atoms, 240 k-points, spin-polarised): from 27 s (bands at 72 k-points) to 51 s (bands at 320 k-points) on 16 vCPUs (AMD EPYC), summing to 3.5 min.", "BoltzTraP2, band interpolation and Boltzmann transport (16 atoms, 9 bands, 593 irreducible k-points): 7 s on 4 vCPUs (AMD EPYC).", "Together these used 56 vCPU-minutes."]}}